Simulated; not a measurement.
{"formula": "Sr10Si10O", "space_group": "Immm", "property": "optical response and colour of a metal", "method": {"name": "r²SCAN", "program": "dft", "known_error": "In our tests on 21 metals, its reflectance near 633 nm missed the measured one by 4 percentage points in the median, but by 19 to 28 in copper, TiN and AuAl₂, and in an earlier test by 38 in VN."}, "notes": ["The spectrum is that of independent particles, without local fields or spin–orbit coupling. The free electrons' damping isn't calculated, but taken as 0.1 eV. The transitions between bands are smeared by 0.1 eV, and their lifetimes, which would smooth peaks and dips, are left out.", "A reflectance is a flat surface's at normal incidence, and the colour is that of its mirror reflection in daylight. They and ε are means over polarisations. The film is free-standing and has that mean ε, and the sunlight is AM1.5G. The sphere is far smaller than the wavelength, and a value for a range is a mean over photon energy. The dip is the lowest clear local minimum from 390 to 750 nm, and its place is only rough.", "The lowest plasmon is taken as the first energy at which ε₁ rises through zero with an ε₂ under 2, or under 5 if that zero is sharp. The strongest peak of energy loss can lie far higher. Over 8 eV ε₁ often grazes zero, so the plasmon can be many eV wide, and another zero could have counted. Its energy hasn't been tested against measurement."], "values": {"unscreened_plasma_energy_of_free_electrons_eV": 1.65, "least_unscreened_plasma_energy_over_polarisations_eV": 1.02, "polarisation_of_plasmon_and_onset": "along a", "lowest_plasmon_eV": 12.46, "interband_onset_eV": null, "reflectance_percent": {"450 nm": 35, "550 nm": 35, "633 nm": 38, "650 nm": 37}, "permittivity_at_633_nm": {"ε1": 8.1, "ε2": 12}, "dip_in_reflectance": {"wavelength_nm": 500, "reflectance_percent": 31}, "interband_ε2": {"0.5 eV": 16, "0.75 eV": 11, "1 eV": 7.3, "1.25 eV": 6.5, "1.5 eV": 8.1, "2 eV": 11, "3 eV": 12, "5 eV": 7.2}, "colour_CIELAB": {"L*": 66, "a*": 5, "b*": 0, "C*": 5}, "sunlight_absorbed_by_an_opaque_piece_percent": 64, "daylight_through_a_10_nm_film_percent": 41, "width_of_hyperbolic_range_eV": 0.0, "absorption_of_a_small_sphere_in_water_um2_per_um3": {"400 to 700 nm": 11, "700 to 1350 nm": 5.9}, "mean_interband_ε2_from_800_to_2500_nm": 9.0}, "structure": {"cell": {"a": 4.837, "b": 12.883, "c": 17.867}, "sites": [["Sr", "2a", 0, 0, 0], ["Sr", "2c", 0.5, 0.5, 0], ["Sr", "4g", 0, 0.3022, 0], ["Sr", "4j", 0.5, 0, 0.3472], ["Sr", "8l", 0, 0.1641, 0.1895], ["Si", "4j", 0.5, 0, 0.1411], ["Si", "8l", 0, 0.1831, 0.3691], ["Si", "8l", 0, 0.3442, 0.4327], ["O", "2d", 0.5, 0, 0.5]], "relaxed_in": "r²SCAN", "starting_structure": "a guess, made by putting other elements into another crystal's structure, and relaxing or resizing it with learned potentials"}, "ground_state": {"method": "r²SCAN", "program": "dft", "energy_above_hull_meV_per_atom": 3, "magnetic_order": "none"}, "notes_on_the_results": {"notes": ["The free electrons' plasma energy is 1.65 eV (2.3 along a, 1.4 along b and 1.0 along c). The plasmon is given for light polarised along a, where the crystal conducts best. That polarisation's ε₁ first rises through zero at 1.07 eV, but with an ε₂ of 3.3 that is too damped to count as a plasmon. With such a loss a zero counts only if its width is under a fifth of its energy, and this one's width is 0.33 eV. The lowest zero that is sharp, or has little loss, is the plasmon at 12.46 eV.", "Up to 8 eV, the mean ε₂ of the transitions between bands has local peaks of 11 at 2.0 eV and 13 at 3.3 eV. For light polarised along a, the ε₂ of the transitions between bands is already over 1 at 0.3 eV, the lowest energy that is looked at, so no onset is given. A clear window, in which it stays under 1 just above the plasmon, is looked for only where the plasmon lies under 5 eV.", "At 633 nm, by axis, ε is 7.2 + 4.9i along a, 7.5 + 16i along b and 9.7 + 14i along c. Depending on the polarisation, it reflects 27% along a, 45% along b and 42% along c, a contrast of 18 points.", "Between 0.5 and 5 eV, a small sphere of it in water absorbs with its most prominent peak at 0.97 eV, where its cross-section for each volume is 9.6 μm² per μm³ and ε is −2.1 + 4.2i for the polarisation that absorbs most. By 5 eV that cross-section has risen further, to 67. The sphere's plasmon needs ε₁ near −3.5 and a small ε₂.", "From 4.22 eV to 5.43 eV, ε₁ is negative for one polarisation and positive for another, and that is the widest of several such stretches. But to count as hyperbolic it has to be larger in size than ε₂ in both, and no such range is 0.05 eV wide. Within that stretch it comes nearest at 4.56 eV, where ε is 2.2 + 7.4i along a, −4.1 + 9.0i along b and −0.22 + 9.2i along c."]}, "run_times": {"this_property": ["r²SCAN single point with independent-particle optics (21 atoms, 135 k-points, 202 empty bands): 50 min on 16 vCPUs (AMD EPYC)."]}}